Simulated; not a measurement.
{"property": "adsorption energy beyond DFT", "adsorbate": "PH3", "adsorbate_name": "phosphine", "adsorbate_formula": "H3P", "surface": "α-quartz SiO₂(0001) with 9.7 geminal silanols per nm²", "series": ["Adsorption of the hydrides of Si, P, S and Cl on α-quartz SiO₂(0001) with 9.7 geminal silanols per nm², changing the element", "Adsorption of the hydrides of group 15 on α-quartz SiO₂(0001) with 9.7 geminal silanols per nm², changing the element", "Adsorption of the compounds MH3 on α-quartz SiO₂(0001) with 9.7 geminal silanols per nm², changing the central atom M", "Adsorption of PH3 on hydroxylated SiO₂, changing its form and face", "Adsorption of PH3 on α-quartz SiO₂(0001), changing how the surface is ended"], "definition": "The energy of the slab with one adsorbate, less those of the relaxed clean slab and the free adsorbate, so that a negative one means binding. It has no zero-point, thermal or spin–orbit term.", "slab": "The slab was cut from the bulk crystal, with five planes of Si. Its lowest layers are held at the bulk's places, and their cut bonds are capped with OH. Its top was annealed with the learned potential PET-MAD-S 1.6, and r²SCAN+rVV10 then chose among several forms. Its cell has 35 Si, 84 O and 28 H, and one adsorbate on one side, which is 0.70 per nm².", "structures": "A value beyond DFT is from single points in our DFT code on r²SCAN+rVV10's lattice and structures, and not at its own minimum. The structure with the adsorbate is the lowest found in which it stays whole, from poses that learned potentials proposed. No atom of it is within bonding distance of the surface, and it has no ordinary hydrogen bond.", "methods": {"RPA": "Exact exchange and the RPA's correlation on PBEsol's orbitals, with PAW, cutoffs of 570 eV for the orbitals and 200 eV for the response, and our DFT code's own corrections for that cutoff and for the mesh. It takes the whole slab, without spin, in a cell 24 Å high, with the Γ point, and the free adsorbate in a box. rSE adds renormalised single excitations.", "CCSD(T)-corrected": "The slab's value in RPA+rSE, plus CCSD(T)'s less RPA+rSE's on the slab's atoms that lie round the adsorbate, which are cut alike from the clean slab. With H on their 10 cut bonds they make a cluster of 4 separate pieces, H8O8Si3, H4O3Si, H4OSi and H2O. CCSD(T) is MP2, extrapolated from triple- and quadruple-zeta sets with half of the counterpoise correction, plus its difference from MP2 in the smaller set, with frozen cores, frozen natural orbitals and a tolerance of 1 meV. The sets are correlation-consistent, with diffuse functions on O and P. The cluster's RPA is extrapolated like its MP2, and its functionals take the larger set.", "the functionals": "Plane-wave PAW DFT in our DFT code, with a dipole correction and Gaussian smearing of 0.01 eV, extrapolated to none. r²SCAN+rVV10 relaxed the slabs at a cutoff of 570 eV with the Γ point. rev-vdW-DF2, RPBE-D3, HSE06-D3 and ωB97M-V are self-consistent single points on those structures, at 510 eV (570 for ωB97M-V). D3 is the dftd3 library's, with zero damping for RPBE and Becke–Johnson damping for HSE06. VASP 6.6.1 repeated the main single points at 600 eV, from two starts of the spins and with a free moment. The free adsorbate is in a box, at Γ. Our DFT code's cutoffs are the middle of a smooth edge, and its single points have its search for lower electronic states. The slab's runs have no spin, and that with the adsorbate was tested for a magnetic state."}, "known_errors": {"beyond DFT": "This sort of face and adsorbate is unchecked against measurements. Against 14 measured energies of small molecules on hydroxylated silica, CCSD(T)-corrected erred by 0.43 eV (79%) on average, nearly all by binding too strongly, which missed our marks; r²SCAN+rVV10 erred by 0.51 eV (95%) in the same cases. All but one set a powder against the best site of one patch of glass, which is a hollow or a strained Si. In tests of convergence alone, a finer mesh or a higher response cutoff moved the RPA by 0.01 eV (1%) on average. A larger cluster moved the corrected value by 0.01 eV (1%). It also keeps the difference between RPA+rSE in plane waves and in Gaussians, which was 0.02 eV (2%) on average and 0.09 eV at most.", "the functionals": "Against 14 measured energies of small molecules on hydroxylated silica, r²SCAN+rVV10 failed our check. It missed them by 0.51 eV on average (95% of their mean), mostly binding too strongly, and changes between like cases by 0.30 eV (326%). The other methods' errors in the energies were 83% in rev-vdW-DF2, 78% in RPBE-D3, 101% in HSE06-D3 and 93% in ωB97M-V. All but one of those cases set a powder against the best site of a small patch of glass, which has deep hollows and strained Si. They leave out additions across a Si–O bond, by a rule made after the first results. On quartz, the one crystal, r²SCAN+rVV10's error was 5%. None of those adsorbates had P. In 76 adsorptions of molecules on silicon and, less often, its oxide and nitride, mostly weak ones, the mean differences from our values corrected to CCSD(T) were 8% (0.05 eV) for r²SCAN+rVV10, 10% for rev-vdW-DF2, 12% for ωB97M-V, 15% for RPBE-D3 and 17% for HSE06-D3. In 70 random cases, two searches that were at least as thorough as this one differed by over 0.05 eV in five (by up to 1.2 eV, or about 50%), and in a sixth only one of them found a minimum with the molecule whole. So a lower structure is missed in a few per cent or more. In 25 cases, 1.3 to 2 times the area moved the energy by 0.02 eV on average (1%), and 0.19 at most. In 27 cases on nine crystalline faces, a slab half as thick again moved it by 0.01 eV on average (1%) and 0.08 at most, but on rutile TiO₂(110) the thickness moved it by up to 0.3 eV (12%)."}, "adsorption_energy_eV": {"CCSD(T)-corrected": -0.21, "RPA+rSE": -0.22, "RPA": -0.16, "r²SCAN+rVV10": -0.25, "rev-vdW-DF2": -0.2, "RPBE-D3": -0.19, "HSE06-D3": -0.26, "ωB97M-V": -0.26}, "agreement": "All the methods agree on the sign.", "parts_of_RPA+rSE_eV": {"without_correlation": 0.19, "RPA_correlation": -0.35, "single_excitations": -0.06}, "the_cluster": {"adsorption_energy_on_it_alone_eV": {"r²SCAN+rVV10": -0.19, "ωB97M-V": -0.2, "Hartree–Fock": 0.11, "MP2": -0.17, "RPA": -0.11, "RPA+rSE": -0.17, "CCSD(T)": -0.16}, "the_slab's_CCSD(T)_value_with_r²SCAN+rVV10_in_place_of_RPA+rSE_eV": -0.21, "whole_counterpoise_correction_of_extrapolated_MP2_eV": 0.005, "largest_T1_diagnostic": 0.013, "structure": {"about": "In Å, with z along the outward normal. The cluster's last 10 H are its caps.", "adsorbate": ["P 0.00 0.00 0.00", "H -0.69 -0.95 0.79", "H 0.94 0.31 1.02", "H -0.87 1.06 0.35"], "cluster": ["Si 0.03 0.29 -4.92", "O 1.10 1.38 -4.41", "O -2.59 -1.80 -4.41", "O 3.26 2.65 -3.61", "O -0.42 -0.56 -3.63", "O -1.34 4.24 -3.61", "Si 2.94 -3.04 -3.12", "Si 2.01 1.74 -3.12", "Si -1.67 -1.45 -3.12", "Si -2.59 3.34 -3.12", "O 2.03 -2.15 -2.09", "O 1.09 2.64 -2.11", "O -2.59 -0.54 -2.11", "O -3.51 4.23 -2.11", "H 1.07 -2.31 -2.09", "H 0.14 2.43 -2.12", "H -3.54 -0.74 -2.13", "H -4.47 4.04 -2.12", "O 2.77 0.50 -2.41", "O 1.83 5.27 -2.41", "O -0.94 -2.70 -2.41", "O -1.85 2.09 -2.41", "H 2.34 -0.35 -2.18", "H 1.42 4.40 -2.22", "H -1.35 -3.57 -2.23", "H -2.25 1.21 -2.23", "H 0.68 -0.57 -5.95", "H -1.16 0.92 -5.53", "H -3.22 -2.45 -4.71", "H 3.53 3.14 -4.39", "H -1.07 4.73 -4.39", "H 2.09 -3.36 -4.29", "H 4.08 -2.21 -3.57", "H 3.62 -4.19 -2.48", "H -3.42 3.01 -4.31", "H 1.39 6.01 -2.83"]}}, "run_times": ["r²SCAN+rVV10 and ωB97M-V on capped clusters or the free adsorbate, in a quadruple-zeta basis, in our DFT code (40 atoms): 11 s on one H200.", "r²SCAN+rVV10 and ωB97M-V on capped clusters or the free adsorbate, in a quadruple-zeta basis, in our DFT code (4 atoms): 3 s on 16 vCPUs (AMD EPYC).", "MP2 on capped clusters or the adsorbate, in triple- and quadruple-zeta bases, in our DFT code (40 atoms): 109 s on one H200.", "MP2 on capped clusters or the adsorbate, in triple- and quadruple-zeta bases, in our DFT code (4 atoms): 3 s on 16 vCPUs (AMD EPYC).", "the RPA on PBEsol's orbitals, for capped clusters or the adsorbate, in triple- and quadruple-zeta bases, in our DFT code (40 atoms): 115 s on one H200.", "the RPA on PBEsol's orbitals, for capped clusters or the adsorbate, in triple- and quadruple-zeta bases, in our DFT code (4 atoms): 4 s on 16 vCPUs (AMD EPYC).", "CCSD(T) on capped clusters or the free adsorbate, in a triple-zeta basis, in our DFT code (40 atoms): 34 s on one H200.", "CCSD(T) on capped clusters or the free adsorbate, in a triple-zeta basis, in our DFT code (4 atoms): 4 s on 16 vCPUs (AMD EPYC).", "the RPA on PBEsol's orbitals, in our DFT code (151 atoms): 75 s on one H200.", "the RPA on PBEsol's orbitals, in our DFT code, 2 runs (4 to 147 atoms): 15 to 77 s each on one H100."]}